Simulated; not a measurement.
{"formula": "Na2Co(NO3)4", "space_group": "P2_1/c", "property": "electric field gradients and quadrupole couplings", "method": {"name": "r²SCAN+U (U = 2.3 eV on Co)", "program": "dft", "known_error": "In our tests on 74 crystals, none a known magnet or with a U, 83 quadrupole couplings lay typically 10% from the measured ones, but small ones can be far off, and in four salts with nearly degenerate d orbitals Fe's Mössbauer splittings were mostly 1.6 to 3 times too large."}, "notes": ["The gradients are for atoms at rest. Vzz is the tensor's principal value of largest size. A coupling is the size of eQVzz/h, for the isotope's tabulated quadrupole moment Q (Stone, IAEA, INDC(NDS)-0833, 2021). A site's number counts its element's sites in the structure's order.", "The gradients are those of the magnetic state, whose order, uneven filling of the orbitals or slight distortion can give a site a gradient or an asymmetry that the structure's symmetry forbids. Where it makes a site's atoms differ, the largest is given. An NQR line leaves out the hyperfine field of that order, which would split it.", "The remaining notes are on the crystal's structure and ground state.", "In our tests on oxides, the gap in r²SCAN with a U missed measured ones by 0.5 eV on average, and was about as often too wide as too narrow.", "r²SCAN+U can choose the wrong magnetic order, or give one to a crystal that really has none."], "caution": "Some of these results are doubtful; see the notes after them.", "values": {"sites": {"Na1": {"Vzz_1e21_V_per_m2": 0.53, "asymmetry": 0.72, "Vzz_axis": "at 84° to its shortest bond (to O)", "isotope": "23Na", "quadrupole_coupling_size_MHz": 1.32, "highest_NQR_line_MHz": 0.717}, "Na2": {"Vzz_1e21_V_per_m2": -0.41, "asymmetry": 0.96, "Vzz_axis": "at 64° to its shortest bond (to O)", "isotope": "23Na", "quadrupole_coupling_size_MHz": 1.04, "highest_NQR_line_MHz": 0.593}, "Co": {"Vzz_1e21_V_per_m2": -2.63, "asymmetry": 0.62, "isotope": "59Co", "quadrupole_coupling_size_MHz": 26.7, "highest_NQR_line_MHz": 5.49}, "N1": {"Vzz_1e21_V_per_m2": 0.6, "asymmetry": 0.52, "isotope": "14N", "quadrupole_coupling_size_MHz": 0.297, "highest_NQR_line_MHz": 0.261}, "N2": {"Vzz_1e21_V_per_m2": -0.63, "asymmetry": 0.9, "isotope": "14N", "quadrupole_coupling_size_MHz": 0.314, "highest_NQR_line_MHz": 0.306}, "N3": {"Vzz_1e21_V_per_m2": 0.76, "asymmetry": 0.59, "isotope": "14N", "quadrupole_coupling_size_MHz": 0.373, "highest_NQR_line_MHz": 0.335}, "N4": {"Vzz_1e21_V_per_m2": 0.79, "asymmetry": 0.48, "isotope": "14N", "quadrupole_coupling_size_MHz": 0.389, "highest_NQR_line_MHz": 0.338}, "O1": {"Vzz_1e21_V_per_m2": 21.8, "asymmetry": 0.45, "isotope": "17O", "quadrupole_coupling_size_MHz": 13.5, "highest_NQR_line_MHz": 3.9}, "O2": {"Vzz_1e21_V_per_m2": 20.9, "asymmetry": 0.9, "isotope": "17O", "quadrupole_coupling_size_MHz": 13.0, "highest_NQR_line_MHz": 3.48}, "O3": {"Vzz_1e21_V_per_m2": 20.9, "asymmetry": 0.82, "isotope": "17O", "quadrupole_coupling_size_MHz": 12.9, "highest_NQR_line_MHz": 3.52}, "O4": {"Vzz_1e21_V_per_m2": 21.0, "asymmetry": 0.89, "isotope": "17O", "quadrupole_coupling_size_MHz": 13.0, "highest_NQR_line_MHz": 3.51}, "O5": {"Vzz_1e21_V_per_m2": 20.8, "asymmetry": 0.77, "isotope": "17O", "quadrupole_coupling_size_MHz": 12.9, "highest_NQR_line_MHz": 3.54}, "O6": {"Vzz_1e21_V_per_m2": 21.4, "asymmetry": 0.66, "isotope": "17O", "quadrupole_coupling_size_MHz": 13.3, "highest_NQR_line_MHz": 3.71}, "O7": {"Vzz_1e21_V_per_m2": 21.7, "asymmetry": 0.37, "isotope": "17O", "quadrupole_coupling_size_MHz": 13.4, "highest_NQR_line_MHz": 3.92}, "O8": {"Vzz_1e21_V_per_m2": 20.9, "asymmetry": 0.95, "isotope": "17O", "quadrupole_coupling_size_MHz": 12.9, "highest_NQR_line_MHz": 3.44}, "O9": {"Vzz_1e21_V_per_m2": -20.6, "asymmetry": 0.95, "isotope": "17O", "quadrupole_coupling_size_MHz": 12.7, "highest_NQR_line_MHz": 3.4}, "O10": {"Vzz_1e21_V_per_m2": 21.9, "asymmetry": 0.37, "isotope": "17O", "quadrupole_coupling_size_MHz": 13.5, "highest_NQR_line_MHz": 3.96}, "O11": {"Vzz_1e21_V_per_m2": 21.7, "asymmetry": 0.35, "isotope": "17O", "quadrupole_coupling_size_MHz": 13.4, "highest_NQR_line_MHz": 3.94}, "O12": {"Vzz_1e21_V_per_m2": 20.9, "asymmetry": 0.84, "isotope": "17O", "quadrupole_coupling_size_MHz": 12.9, "highest_NQR_line_MHz": 3.51}}}, "structure": {"cell": {"a": 10.651, "b": 7.686, "c": 15.487, "beta": 130.52}, "sites": [["Na", "4e", 0.1326, 0.1732, 0.1725], ["Na", "4e", 0.3332, 0.6605, 0.337], ["Co", "4e", 0.2719, 0.557, 0.0286], ["N", "4e", 0.0525, 0.0439, 0.3118], ["N", "4e", 0.1797, 0.721, 0.6101], ["N", "4e", 0.3439, 0.2307, 0.0944], ["N", "4e", 0.4729, 0.2309, 0.9039], ["O", "4e", 0.029, 0.5273, 0.8749], ["O", "4e", 0.0644, 0.6004, 0.2831], ["O", "4e", 0.1248, 0.6771, 0.5142], ["O", "4e", 0.1607, 0.6364, 0.6686], ["O", "4e", 0.1979, 0.0543, 0.3508], ["O", "4e", 0.2087, 0.2186, 0.5648], ["O", "4e", 0.263, 0.637, 0.1508], ["O", "4e", 0.3812, 0.1291, 0.9008], ["O", "4e", 0.3961, 0.0828, 0.1241], ["O", "4e", 0.3837, 0.7356, 0.0006], ["O", "4e", 0.4287, 0.153, 0.592], ["O", "4e", 0.4336, 0.1936, 0.3184]], "relaxed_in": "r²SCAN+U (U = 2.3 eV on Co)", "starting_structure": "a calculated one from the Materials Project"}, "ground_state": {"method": "r²SCAN+U", "program": "dft", "energy_above_hull_meV_per_atom": 0, "magnetic_order": "ferromagnetic", "kind_of_order_is_decided_in_this_method": false}, "notes_on_the_results": {"notes": ["Where the asymmetry is near 1, Vzz's sign and axis say little.", "The remaining notes are on the crystal's structure and ground state.", "The magnetic order is undecided, since the lowest states are too close to rank with confidence.", "The electrons with a U may settle in several states, and this is the lowest that a search found in this cell."]}, "run_times": {"this_property": ["r²SCAN+U single point with electric field gradients (76 atoms, 48 k-points, spin-polarised): 5.7 min on 16 vCPUs (Intel Xeon)."]}}